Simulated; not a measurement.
{"formula": "RuSi", "space_group": "Pm-3m", "property": "dilute substitutional solute", "of": {"solute": "Ir"}, "method": {"name": "r²SCAN supercell, relaxed in a fixed cell and corrected for its strain", "program": "dft", "known_error": "In pure non-magnetic metals, plain r²SCAN missed 22 measured heats of solution by 0.13 eV on average and up to 0.5, 32 changes of volume by 0.6 Å³ and up to 3.8, with transition metals' the worst, and 18 bindings with a vacancy by 0.07 eV and up to 0.2, and all three heats at saturation were 0.3 to 0.7 eV too high; no compound was checked."}, "notes": ["One atom of Ir took the place of one of Ru or Si in a supercell of 64 atoms that repeats every 10.1 Å, and the atoms were relaxed in the fixed cell. Each of two unlike sites was calculated.", "The remaining notes are on the crystal's structure and ground state.", "A real form can lie above another if it is made at high pressure or temperature. DFT can also misrank two forms, as r²SCAN puts rutile above anatase, and hcp Co above bcc."], "caution": "Some of these results are doubtful; see the notes after them.", "structure": {"cell": {"a": 2.913}, "sites": [["Ru", "1a", 0, 0, 0], ["Si", "1b", 0.5, 0.5, 0.5]], "relaxed_in": "r²SCAN", "starting_structure": "a calculated one from the Materials Project"}, "values": {"replaces": "Ru", "heat_of_solution_from_its_element_eV": -0.19, "chemical_potential_of_the_replaced_atom_for_that_heat_from_its_element_eV": -0.78, "heat_of_solution_at_saturation_eV": 0.75, "change_of_volume_Å3_per_solute_atom": 1.8, "strongest_binding_with_a_neighbouring_vacancy_that_is_not_rare_at_that_chemical_potential_eV": null}, "ground_state": {"method": "r²SCAN", "program": "dft", "energy_above_hull_meV_per_atom": 10, "magnetic_order": "none"}, "notes_on_the_results": {"notes": ["With a lone vacancy of Si, a check fails. It seems to shift the Fermi level of so small a supercell, which can make its energy far too high. So any figure below for the binding energy is only as calculated, and doesn't count as a value.", "Its heat of solution on Ru is −0.19 eV, counted from fcc Ir (space group Fm-3m), so dissolving it gives off heat. That is for the growth of the host that favours the solute most, with a chemical potential, counted from the element at 0 K, of −0.78 eV for Ru, in equilibrium with solid Ru₂Si₃ from the Materials Project. The heat would be 1.52 eV on Si, in the growth that favours each. So those differences needn't be site preferences. The Ir prefers the site of Ru to that of Si by 2.49 eV where the host is grown poorest in Ru, and the site of Ru to that of Si by 0.93 eV where it is poorest in Si. At saturation the heat on Ru is 0.75 eV, with chemical potentials, counted from the elements at 0 K, of −0.48 eV for Ir and −0.31 eV for Ru, in equilibrium with solid IrSi from the Materials Project. The higher the heat at saturation, the less dissolves.", "With the Ir on Ru, relaxing moves the nearest atoms: 8 Si by 0.03 Å outwards; 6 Ru by 0.01 Å inwards. The Ir stays on the site, and as nearest neighbours has 8 Si at 2.55 Å and 6 Ru at 2.90 Å. By the cell's stress and the host's bulk modulus, each atom of Ir would swell the crystal by 1.8 Å³, or 15% of a mean atom's volume. The Ir has next to no moment.", "On Si the Ir would change the volume by +4.9 Å³, and has 8 Ru at 2.59 Å and 6 Si at 2.88 Å.", "Its binding energy with a vacancy of Si at 2.52 Å is 0.47 eV, so they attract. There the Ir, which is on Ru, moves 0.03 Å away from the empty site. With other neighbours it is 0.33 eV for Ru at 2.91 Å. Each is counted from the solute and the vacancy in cells of their own, with every cell corrected for its strain. A lone vacancy takes −0.07 eV on Si and 1.28 eV on Ru, in the growth for which the heat of solution is given. A kind that takes over 0.3 eV more than the cheapest is rare, and its binding doesn't count.", "No site between the atoms was calculated. Each cell was relaxed again after the Ir, or a lone vacancy's neighbour, had been pushed 0.3 Å off its place, so that no symmetry could hold it. That gained no more than 0.02 eV. A lower form may still have been missed. Zero-point motion and the entropy of vibrations are left out.", "The remaining notes are on the crystal's structure and ground state.", "The crystal lies 10 meV per atom above another structure of this formula, one from the Materials Project in space group P2_13."]}, "run_times": {"this_property": ["Choice of a supercell: 3 s on 16 vCPUs (AMD EPYC).", "r²SCAN single point, 3 runs (2 atoms, 6,912 k-points): 5 to 6 s each on 4 vCPUs (AMD EPYC), summing to 16 s.", "r²SCAN single point, 14 runs: from 22 s (64 atoms, 3×3×3 k-mesh, spin-polarised) to 2.1 min (63 atoms, 6×6×6 k-mesh) on 16 vCPUs (AMD EPYC), summing to 12 min.", "r²SCAN relaxation in a fixed cell, 18 runs (3×3×3 k-mesh): from 14 s (64 atoms, 3 steps) to 1.8 min (63 atoms, 6 steps) on 16 vCPUs (AMD EPYC), summing to 15 min.", "Together these used 7.1 vCPU-hours.", "Its runs, timed or not, include those on the perfect crystal, but not any shared ones behind its elements' energies and its competing phases."]}}